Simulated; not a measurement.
{"formula": "ThMg2", "space_group": "Fd-3m", "property": "plasma frequency and Fermi velocity", "method": {"name": "r²SCAN", "program": "The DFT code and BoltzTraP2 26.3.1", "known_error": "In our tests on 28 metals, its plasma frequencies missed the measured ones by 13% in the median and were mostly too high, most of all in the magnets Fe and FeSn, at 1.7 and 2.6 times the measured."}, "notes": ["BoltzTraP2 interpolated the bands from 752 irreducible k-points. The sums over the Fermi surface are at 300 K, without spin–orbit coupling. The plasma frequency is Drude's, unscreened. All electrons are taken to have one mean free path λ, which isn't calculated. Correlations that make electrons heavier are left out."], "values": {"plasma_frequency_eV": 3.68, "rms_fermi_velocity_1e5_m_per_s": 4.07, "resistivity_times_mean_free_path_1e-16_ohm_m2": 15.5}, "structure": {"origin_choice": 2, "cell": {"a": 8.556}, "sites": [["Th", "8a", 0.125, 0.125, 0.125], ["Mg", "16d", 0.5, 0.5, 0.5]], "relaxed_in": "r²SCAN", "starting_structure": "a measured one from the Crystallography Open Database"}, "ground_state": {"method": "r²SCAN", "program": "dft", "energy_above_hull_meV_per_atom": 4, "magnetic_order": "none"}, "notes_on_the_results": {"notes": ["On their own k-mesh, these sums have 0.82 states per eV and atom at the Fermi level."]}, "run_times": {"this_property": ["r²SCAN single point with band energies, 3 runs (6 atoms, 7×7×7 k-mesh): from 7 s (bands at 56 k-points) to 14 s (bands at 120 k-points) on 4 vCPUs (AMD EPYC), summing to 30 s.", "r²SCAN single point with band energies, 6 runs (6 atoms, 7×7×7 k-mesh): from 6 s (bands at 320 k-points) to 11 s (bands at 752 k-points) on 16 vCPUs (AMD EPYC), summing to 51 s.", "BoltzTraP2, band interpolation and Boltzmann transport, 5 runs (6 atoms, 4 bands): from 5 s (29 irreducible k-points) to 12 s (752 irreducible k-points) on 4 vCPUs (AMD EPYC), summing to 34 s.", "Together these used 18 vCPU-minutes."]}}